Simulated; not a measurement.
{"formula": "Ba2CaTe3", "space_group": "P-3m1", "property": "point defect", "of": {"defect": "interstitial Ca"}, "method": {"name": "HSE06 supercell at one k-point, with the atoms held where r²SCAN+rVV10 left them after a search in PBEsol, and corrected for its size", "program": "VASP 6.6.1, with our DFT code for the band gap and the permittivities, and pydefect 0.10.1 for the correction"}, "notes": ["Charges from +2 to −4 were calculated, in a supercell of 48 atoms whose images lie 9.6 Å apart. There, at one mean-value k-point, away from Γ, VASP relaxed 17 defect structures with PBEsol, and then, with r²SCAN+rVV10, the best at each charge that the defect held. A relaxation stops, often at its first step in the second functional, once it is predicted to gain under 4 meV more in the first or 8 meV in the second, and that gain is counted. One that runs out of steps may have up to 50 meV left. The size correction (after Kumagai and Oba) uses a static permittivity of 11.4 to 11.5 by axis.", "Only its likeliest places were calculated, so a lower one may have been missed. Only the nearest neighbours are listed, so longer bonds may be left out.", "The remaining notes are on the crystal's structure and ground state.", "The gap in r²SCAN+rVV10 is typically 20 to 30% too narrow, by our tests.", "With spin–orbit coupling a gap in r²SCAN+rVV10 is usually too narrow, so it needn't be nearer the real one than the gap without."], "caution": "Some of these results are doubtful; see the notes after them.", "values": {"host_band_gap_eV": 2.18, "stable_charges": null, "transition_levels": [{"charges": "+2/+1", "above_valence_band_eV": null, "below_conduction_band_eV": null}, {"charges": "+1/0", "above_valence_band_eV": null, "below_conduction_band_eV": null}]}, "structure": {"cell": {"a": 4.797, "c": 11.804}, "sites": [["Ba", "2d", "1/3", "2/3", 0.3227], ["Ca", "1a", 0, 0, 0], ["Te", "1b", 0, 0, 0.5], ["Te", "2d", "1/3", "2/3", 0.8551]], "relaxed_in": "r²SCAN+rVV10", "starting_structure": "a calculated one from the Open Quantum Materials Database"}, "ground_state": {"method": "r²SCAN+rVV10", "program": "our DFT code", "energy_above_hull_meV_per_atom": 24, "magnetic_order": "none"}, "notes_on_the_results": {"notes": ["VASP then ran HSE06 on three of the defect's structures and on the perfect cell, with the atoms held. Those are the states that were stable in r²SCAN or might become so, and the hybrid hasn't tested any other charge. The valence-band top is the perfect cell's highest level, moved by r²SCAN's step from its k-point to the true top, and the gap of 2.2 eV is HSE06's by our DFT code. These values leave out spin–orbit coupling, which narrows the ground state's gap by 0.24 eV.", "As the Fermi level rises through the gap, the defect's charge seems to go from +2 to +1, then 0. (+2/+1) isn't settled: at a charge of +1, the search for a trapped electron found only one that has at most a quarter of its orbital on any one atom, and whose depth this method can't give. (+1/0) isn't settled: at a charge of +1, the search for a trapped electron found only one that has at most a quarter of its orbital on any one atom, and whose depth this method can't give. It isn't known whether the defect can turn negative.", "Counting from the valence-band top, the study from r²SCAN+rVV10's energies, in the same gap, has (+2/0) unsettled at 1.99 eV. Not all of that study's levels are settled.", "At a charge of +2, it has 4 Te at 2.89 to 2.91 Å, 1 Ba at 3.33 Å and 3 Ca at 3.33 Å.", "These further numbers aren't settled. By HSE06's own states, at +2, 0 and −1, (+2/0) lies 0.06 eV below the conduction-band bottom.", "In r²SCAN another spin lay about as low at a charge of 0. The hybrid wasn't run with that spin, so such a charge may be more stable than it seems here."], "on_the_method": {"known_error": "This sort of defect wasn't checked systematically, but donors' levels deeper than 0.1 eV were 0.3 eV from measured ones on average, and anion vacancies' 0.5 eV."}}, "run_times": {"this_property": ["Our DFT code, r²SCAN single point, 2 runs (6 atoms): 6 s (50 k-points) and 13 s (243 k-points) on 4 vCPUs (AMD EPYC).", "Our DFT code, r²SCAN single point with band energies, 2 runs (6 atoms, 50 k-points): 10 s (bands at 20 k-points) and 15 s (bands at 52 k-points) on 4 vCPUs (AMD EPYC).", "Our DFT code, HSE06 single point with band energies (6 atoms, 50 k-points, bands at 1 k-point): 29 s on 16 vCPUs (AMD EPYC).", "Our DFT code, r²SCAN single point with band energies (6 atoms, 72 k-points, bands at 4 k-points): 6 s on 4 vCPUs (AMD EPYC).", "Our DFT code, r²SCAN DFPT Γ-point phonons, permittivity and Born charges with their ground state (6 atoms, 72 k-points, further k-points of its own for the field's response): 21 s on 16 vCPUs (AMD EPYC).", "pydefect, finite-size charge corrections, 28 runs: 2 to 5 s each on 4 vCPUs (AMD EPYC), summing to 76 s.", "Its runs, timed or not, include those on the perfect crystal, and the semilocal search for the defect's structures."]}}